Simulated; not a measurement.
{"material": "amorphous SiO₂/largely crystalline HfO₂ with an oxide layer of Ga, at 3.6×10¹⁴ cations/cm²", "family": "thinner and thicker dipole layers between amorphous silica and largely crystalline hafnia", "design": {"dopant": "Ga", "codopant": null, "share": 50, "cations": 4}, "added_cations_1e14_per_cm2": {"Ga": 3.63}, "method": "Learned potentials made this structure. NEP89 quenched the two films, and PET-MAD relaxed them, and then, with every mass set to 25 u, melted the middle of the stack at 5000 K, held it at 3200 K for 4.5 ps, cooled it to 1400 K in 9 ps and then to 100 K, and relaxed it. r²SCAN at 500 eV (PAW, Γ point, dipole correction) then relaxed it for up to 12 steps, towards 0.12 eV/Å. Atoms tagged 0 stayed where the potentials put them, and those tagged 2 moved as one body. The undoped stacks' and crystalline oxides' values were calculated beforehand in the DFT code, with the same PAW files. A threshold shift is the vacuum step of a blank, which is the same stack with a layer of HfO₂, less this stack's. The blank's layer has as many cations as this one. What HSE06 adds to the blank is taken from a blank with eight. No cell was tested for whether bonds still join the silica to the hafnia.", "check_against_measurements": "At this dose the method failed its check. With La, Al and Y, mean shifts from the blank were 0.165 V off, where predicting no shift gives 0.166, though the three came out in the measured order. From the stack with no layer, which wasn't the check's zero, they were 0.05 V off. The measured values were interpolated or scaled from other doses, and the other elements and quantities are unchecked at this one. No measured shift was compared for Ga.", "limits": "There is no silicon channel, gate metal or fixed charge, and the layer was put at the interface by hand. The potentials have no explicit long-range electrostatics. PET-MAD's energies favour large dipoles more than r²SCAN's do, so it probably exaggerates differences between layers. The slab's free faces can set its gap. The melt's height is fixed by an assumed volume for each oxide, which the added thickness mostly repeats.", "note": "This is one small glass. Its step scatters from glass to glass by 0.6 to 1.2 V, depending on the layer, so only the mean of many is a prediction. A state's shares are as the DFT code divides it among the atoms, and another division would give other shares.", "zero_of_the_shifts": "The blank only adds HfO₂ to HfO₂, which should shift nothing, yet its vacuum step lies 0.21 ± 0.05 V from that of the stack with no layer, for an unknown cause. So the zero of these shifts is unsure by about that much, and those from the blank were mostly more negative than the measured ones.", "threshold_shift_of_all_cells_V": {"mean": 0.1, "standard_error": 0.074, "cells": 126, "mean_from_the_stack_with_no_layer": 0.311}, "r2SCAN": {"vacuum_step_hafnia_less_silica_eV": -1.725, "slab_gap_eV": 3.759, "highest_filled_state_shares": {"O": 0.95, "Si": 0.05, "Hf": 0.0, "Ga": 0.0}, "lowest_empty_state_shares": {"O": 0.4, "Si": 0.0, "Hf": 0.58, "Ga": 0.01}, "threshold_shift_V": 1.033, "largest_force_left_eV_per_angstrom": 0.114, "dopants": {"Ga": {"effective_coordination_number": 4.26, "oxygen_bond_angstrom": 1.87, "share_of_its_oxygens_on_Si": 0.44, "share_of_its_oxygens_on_Hf": 0.62}}, "Si_O_Si_bridges": 43, "oxygens_on_one_Si": 10, "O_O_bonds": 0}, "structure_from_the_learned_potentials": {"cell_angstrom": [10.5, 10.5, 27.0], "elements": "O Si O O Si O O O O O O O Si Si O O Si Si O O Si O O O O O O Si Si O Si Si O Si Si Si O Si O O O Si Si O O O O O Si Si O O Si Si O O O O O O Si O O O O Si O O O O Si O O O O Hf O O Hf O O O O O O O Hf O O O O O O Hf O O O O Hf O O O Hf Hf O O Hf Hf O O O O O O O O Hf O Hf O Hf Hf O Hf O Hf O Hf O Hf Hf O Hf O O Hf O Hf Hf O O Hf O Hf O Ga Ga O Ga Ga O O O O", "tags": "1110101000100111000001001001111110110001010111110001001000010100101100101222221122111122212121221122121111222111111212221222212121112121222112111111111111", "positions_angstrom": [[2.97, 3.215, 10.172], [2.071, 8.067, 11.735], [9.284, 2.766, 11.557], [10.174, 3.996, 5.068], [4.207, 1.123, 13.289], [6.128, 1.006, 5.546], [5.112, 2.042, 9.431], [4.032, 7.667, 8.169], [0.287, 7.834, 7.384], [8.171, 8.088, 7.734], [4.797, 0.233, 12.09], [9.475, 1.37, 5.459], [5.433, 10.312, 6.44], [4.239, 3.476, 9.207], [9.822, 8.624, 9.776], [9.624, 0.364, 11.138], [9.619, 8.668, 8.134], [2.504, 10.096, 6.702], [2.319, 4.42, 5.446], [2.261, 8.677, 5.9], [0.765, 8.012, 5.84], [6.845, 6.79, 9.806], [1.303, 0.606, 6.329], [10.314, 9.224, 5.229], [9.172, 8.768, 12.529], [5.412, 8.695, 6.123], [7.575, 3.194, 5.37], [2.624, 2.956, 11.744], [4.776, 9.195, 11.718], [5.124, 4.729, 9.812], [6.275, 7.096, 13.156], [8.441, 1.431, 11.27], [10.131, 4.309, 9.721], [4.936, 7.294, 6.865], [6.334, 5.441, 10.595], [9.134, 4.258, 11.013], [6.409, 2.52, 7.672], [6.594, 1.3, 8.734], [6.242, 6.45, 7.312], [1.556, 1.754, 11.88], [8.523, 5.543, 8.292], [9.96, 9.316, 11.26], [10.264, 0.127, 6.113], [7.76, 1.269, 9.778], [9.555, 5.311, 12.172], [3.492, 8.448, 12.389], [5.99, 5.886, 12.114], [6.118, 8.487, 12.296], [9.132, 2.937, 5.776], [0.816, 5.0, 5.7], [6.099, 10.469, 7.923], [2.288, 7.851, 10.133], [6.217, 2.586, 6.047], [9.75, 4.507, 8.166], [1.276, 7.031, 12.596], [9.269, 3.171, 7.381], [0.504, 5.069, 7.298], [4.152, 6.164, 5.989], [0.719, 6.55, 5.136], [4.534, 9.194, 10.116], [3.755, 4.588, 6.219], [2.115, 4.33, 12.357], [2.544, 9.824, 8.294], [3.454, 4.271, 7.783], [1.086, 9.433, 11.754], [7.463, 6.754, 8.305], [3.964, 2.582, 12.646], [5.378, 1.147, 14.44], [3.888, 0.28, 6.299], [4.923, 3.544, 5.721], [3.32, 8.671, 9.176], [9.679, 10.195, 7.576], [3.826, 0.73, 18.226], [2.754, 2.393, 19.912], [0.029, 2.385, 20.107], [4.159, 7.634, 20.402], [2.787, 0.636, 21.863], [8.038, 0.637, 21.863], [10.31, 4.163, 16.41], [4.132, 9.428, 16.329], [0.022, 5.881, 20.111], [8.033, 4.136, 21.878], [1.741, 7.58, 17.255], [9.224, 4.106, 18.254], [2.925, 0.454, 13.993], [4.399, 5.742, 16.509], [9.406, 4.132, 20.402], [2.783, 4.133, 21.872], [0.348, 0.63, 21.922], [1.396, 0.332, 17.416], [2.746, 5.879, 19.915], [5.267, 7.105, 14.399], [7.996, 5.879, 19.917], [7.926, 5.911, 17.867], [8.005, 2.395, 19.916], [0.029, 9.38, 20.103], [3.825, 4.036, 18.35], [4.039, 7.681, 18.298], [1.496, 2.384, 21.494], [8.035, 7.632, 21.868], [7.395, 1.298, 12.464], [5.594, 7.639, 21.932], [5.261, 7.72, 16.269], [10.224, 0.763, 16.206], [6.65, 7.455, 17.706], [6.315, 2.568, 16.243], [4.159, 4.136, 20.402], [6.747, 2.387, 21.499], [5.275, 9.384, 20.11], [6.63, 0.515, 17.717], [9.132, 0.669, 18.099], [7.791, 7.059, 13.836], [9.095, 7.599, 18.341], [1.455, 4.491, 17.532], [8.266, 0.558, 14.939], [0.344, 7.633, 21.927], [7.242, 2.132, 14.298], [5.598, 0.636, 21.924], [9.41, 7.63, 20.399], [5.592, 4.136, 21.931], [7.986, 9.229, 17.66], [4.164, 0.637, 20.398], [2.783, 7.632, 21.869], [6.742, 5.885, 21.502], [5.28, 2.388, 20.109], [7.739, 2.4, 17.782], [5.272, 5.887, 20.116], [2.632, 9.273, 17.777], [2.753, 9.383, 19.914], [2.818, 5.985, 17.818], [8.609, 9.166, 14.446], [8.966, 2.568, 16.155], [1.495, 9.38, 21.494], [6.645, 4.281, 17.95], [8.005, 9.383, 19.915], [2.414, 2.398, 17.708], [0.341, 4.131, 21.928], [9.416, 0.632, 20.397], [6.745, 9.384, 21.496], [3.842, 2.523, 16.357], [9.486, 9.202, 16.266], [1.491, 5.88, 21.498], [8.713, 5.569, 16.088], [5.044, 0.818, 16.521], [0.04, 4.99, 14.542], [8.676, 5.419, 14.12], [1.344, 0.443, 13.082], [6.927, 8.952, 15.771], [0.802, 5.336, 12.889], [5.087, 4.008, 16.928], [0.949, 2.441, 16.223], [7.626, 3.976, 13.926], [7.576, 4.409, 10.625], [0.132, 10.493, 14.355]]}, "structure_after_r2SCAN": {"cell_angstrom": [10.5, 10.5, 27.0], "elements": "O Si O O Si O O O O O O O Si Si O O Si Si O O Si O O O O O O Si Si O Si Si O Si Si Si O Si O O O Si Si O O O O O Si Si O O Si Si O O O O O O Si O O O O Si O O O O Si O O O O Hf O O Hf O O O O O O O Hf O O O O O O Hf O O O O Hf O O O Hf Hf O O Hf Hf O O O O O O O O Hf O Hf O Hf Hf O Hf O Hf O Hf O Hf Hf O Hf O O Hf O Hf Hf O O Hf O Hf O Ga Ga O Ga Ga O O O O", "tags": "1110101000100111000001001001111110110001010111110001001000010100101100101222221122111122212121221122121111222111111212221222212121112121222112111111111111", "positions_angstrom": [[2.937, 3.174, 10.106], [2.043, 8.059, 11.713], [9.227, 2.746, 11.571], [10.174, 3.996, 5.068], [4.116, 1.115, 13.192], [6.128, 1.006, 5.546], [5.112, 2.027, 9.426], [4.032, 7.667, 8.169], [0.287, 7.834, 7.384], [8.171, 8.088, 7.734], [4.716, 0.244, 11.987], [9.475, 1.37, 5.459], [5.433, 10.312, 6.44], [4.222, 3.451, 9.171], [9.819, 8.596, 9.761], [9.625, 0.338, 11.144], [9.619, 8.668, 8.134], [2.504, 10.096, 6.702], [2.319, 4.42, 5.446], [2.261, 8.677, 5.9], [0.765, 8.012, 5.84], [6.839, 6.778, 9.801], [1.303, 0.606, 6.329], [10.314, 9.224, 5.229], [9.111, 8.677, 12.441], [5.412, 8.695, 6.123], [7.575, 3.194, 5.37], [2.561, 2.982, 11.671], [4.736, 9.19, 11.69], [5.1, 4.707, 9.758], [6.167, 7.039, 13.086], [8.43, 1.391, 11.252], [10.113, 4.268, 9.719], [4.936, 7.294, 6.865], [6.302, 5.413, 10.535], [9.088, 4.222, 10.982], [6.409, 2.52, 7.672], [6.594, 1.3, 8.734], [6.242, 6.45, 7.312], [1.458, 1.822, 11.842], [8.523, 5.543, 8.292], [9.939, 9.283, 11.232], [10.264, 0.127, 6.113], [7.776, 1.251, 9.756], [9.499, 5.308, 12.119], [3.459, 8.443, 12.372], [5.888, 5.858, 12.031], [6.069, 8.492, 12.319], [9.132, 2.937, 5.776], [0.816, 5.0, 5.7], [6.099, 10.469, 7.923], [2.27, 7.832, 10.118], [6.217, 2.586, 6.047], [9.75, 4.507, 8.166], [1.229, 7.044, 12.584], [9.269, 3.171, 7.381], [0.504, 5.069, 7.298], [4.152, 6.164, 5.989], [0.719, 6.55, 5.136], [4.535, 9.145, 10.095], [3.755, 4.588, 6.219], [2.095, 4.398, 12.228], [2.544, 9.824, 8.294], [3.454, 4.271, 7.783], [1.06, 9.422, 11.714], [7.463, 6.754, 8.305], [3.88, 2.591, 12.595], [5.296, 1.086, 14.32], [3.888, 0.28, 6.299], [4.923, 3.544, 5.721], [3.301, 8.658, 9.165], [9.679, 10.195, 7.576], [3.666, 0.591, 18.064], [2.576, 2.257, 19.741], [-0.15, 2.249, 19.935], [3.98, 7.498, 20.231], [2.608, 0.5, 21.692], [7.86, 0.501, 21.692], [10.173, 4.04, 16.261], [3.947, 9.308, 16.166], [-0.156, 5.745, 19.94], [7.854, 4.0, 21.706], [1.576, 7.446, 17.094], [9.065, 3.974, 18.09], [2.839, 0.431, 13.886], [4.235, 5.608, 16.355], [9.227, 3.996, 20.231], [2.604, 3.997, 21.701], [0.169, 0.494, 21.75], [1.232, 0.2, 17.268], [2.567, 5.743, 19.744], [5.12, 6.984, 14.286], [7.817, 5.743, 19.745], [7.766, 5.783, 17.701], [7.826, 2.259, 19.745], [-0.15, 9.244, 19.932], [3.671, 3.901, 18.185], [3.873, 7.55, 18.126], [1.318, 2.248, 21.323], [7.856, 7.496, 21.696], [7.371, 1.186, 12.42], [5.415, 7.503, 21.761], [5.074, 7.604, 16.139], [10.063, 0.654, 16.05], [6.492, 7.314, 17.527], [6.16, 2.468, 16.13], [3.98, 4.0, 20.23], [6.568, 2.251, 21.328], [5.096, 9.248, 19.939], [6.469, 0.406, 17.579], [8.965, 0.539, 17.936], [7.676, 6.984, 13.763], [8.929, 7.473, 18.17], [1.302, 4.353, 17.394], [8.108, 0.448, 14.901], [0.165, 7.497, 21.756], [7.168, 2.071, 14.23], [5.42, 0.5, 21.753], [9.232, 7.494, 20.228], [5.413, 4.0, 21.759], [7.833, 9.103, 17.491], [3.986, 0.501, 20.227], [2.604, 7.496, 21.698], [6.564, 5.749, 21.331], [5.101, 2.252, 19.938], [7.586, 2.286, 17.629], [5.093, 5.751, 19.944], [2.456, 9.14, 17.605], [2.574, 9.247, 19.742], [2.646, 5.85, 17.645], [8.417, 9.077, 14.312], [8.797, 2.478, 15.975], [1.316, 9.244, 21.323], [6.48, 4.172, 17.806], [7.826, 9.247, 19.743], [2.263, 2.248, 17.544], [0.162, 3.995, 21.757], [9.237, 0.496, 20.225], [6.566, 9.248, 21.325], [3.688, 2.374, 16.198], [9.334, 9.055, 16.081], [1.312, 5.744, 21.327], [8.581, 5.445, 15.937], [4.901, 0.668, 16.365], [-0.018, 4.92, 14.447], [8.596, 5.34, 13.991], [1.252, 0.466, 12.988], [6.72, 8.882, 15.641], [0.761, 5.34, 12.825], [4.926, 3.879, 16.766], [0.788, 2.314, 16.087], [7.538, 3.904, 13.788], [7.537, 4.376, 10.587], [-0.005, 10.503, 14.2]]}, "run_times": ["melt and quench of 2 cells with the learned potential PET-MAD, 64 runs (154 atoms): 1,950 to 4,652 s each on 4 vCPUs (AMD EPYC, Intel Xeon).", "r²SCAN relaxation, 128 runs (154 atoms): 86 to 663 s each on 16 vCPUs (AMD EPYC, Intel Xeon).", "HSE06 single point, 4 runs (154 atoms): 330 to 685 s each on 16 vCPUs (AMD EPYC, Intel Xeon)."]}